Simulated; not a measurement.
{"formula": "BaGeO3", "space_group": "P2_12_12_1", "property": "point defect", "of": {"defect": "interstitial Ge"}, "method": {"name": "r²SCAN supercell at one k-point, searched from several starting structures in PBEsol, relaxed in VASP, given its energies by single points in our DFT code, corrected for its size, and set against HSE06's band edges", "program": "VASP 6.6.1 for the supercells' structures, with our DFT code for their energies, our DFT code for the band edges and the permittivity, and pydefect 0.10.1 for the correction", "known_error": "This sort of defect wasn't checked systematically, but donors' levels deeper than 0.1 eV were 0.4 eV from measured ones on average, and anion vacancies' 0.6 eV; formation energies were 0.5 eV off for Schottky and Frenkel pairs, nearly all in halides, and a like calculation of neutral oxygen vacancies was 0.8 eV off. All those tests but the oxygen vacancies' had VASP's energies for the supercells, and not our DFT code's. The cells weren't relaxed again in our DFT code, which would usually change the energies only slightly. A capture's relaxation and emission peak are more sensitive to that."}, "notes": ["Charges from +4 to −2 were calculated, in a supercell of 80 atoms whose images lie 10.9 Å apart. There, at one mean-value k-point, away from Γ, VASP relaxed 26 defect structures with PBEsol, and then, with r²SCAN, the best at each charge that the defect held. A relaxation stops, often at its first step in the second functional, once it is predicted to gain under 4 meV more in the first or 8 meV in the second, and that gain is counted. One that runs out of steps may have up to 50 meV left. The size correction (after Kumagai and Oba) uses a static permittivity of 10.2 to 11.7 by axis.", "The remaining notes are on the crystal's structure and ground state.", "A real form can lie above another if it is made at high pressure or temperature. DFT can also misrank two forms, as r²SCAN puts rutile above anatase, and hcp Co above bcc.", "The gap in r²SCAN is typically 20 to 30% too narrow, by our tests."], "caution": "Some of these results are doubtful; see the notes after them.", "structure": {"cell": {"a": 4.625, "b": 5.735, "c": 12.875}, "sites": [["Ba", "4a", 0.2237, 0.1828, 0.3606], ["Ge", "4a", 0.1742, 0.8074, 0.5762], ["O", "4a", 0.2099, 0.2865, 0.9492], ["O", "4a", 0.2368, 0.1026, 0.5884], ["O", "4a", 0.2443, 0.6156, 0.6757]], "relaxed_in": "r²SCAN", "starting_structure": "a calculated one from the Materials Project"}, "values": {"host_band_gap_eV": 5.49, "stable_charges": [4, 2, -2], "transition_levels": [{"charges": "+4/+2", "above_valence_band_eV": 1.95, "below_conduction_band_eV": 3.54}, {"charges": "+2/-2", "above_valence_band_eV": 4.14, "below_conduction_band_eV": 1.34}], "formation_energy_with_fermi_level_at_valence_band_top_eV": {"+4": -8.07, "+3": -5.56, "+2": -4.17, "+1": 0.09, "0": 4.5, "-1": 8.63, "-2": 12.41}, "formation_energy_with_fermi_level_in_mid_gap_eV": 1.31, "growth_for_these_energies": {"favours_the_defect": "most", "chemical_potentials_from_elements_at_0_K_eV": {"Ge": 0.0}, "in_equilibrium_with": ["elemental Ge"]}, "opposite_growth": {"chemical_potentials_from_elements_at_0_K_eV": {"Ge": -3.65}, "in_equilibrium_with": ["O₂ gas at 1000 K and 1 bar", "solid Ba₂GeO₄ from the Materials Project"], "adds_to_formation_energy_eV": 3.65}, "capture_of_a_carrier": {"charge_before": -2, "captures": "hole", "zero_phonon_line_eV": 3.78, "relaxation_energy_eV": 1.26, "mean_phonon_energy_meV": null, "huang_rhys_factor": null, "classical_barrier_to_nonradiative_capture_eV": null, "emission_peak_if_radiative_eV": 2.52, "emission_width_at_300_K_eV": 0.66}}, "ground_state": {"method": "r²SCAN", "program": "our DFT code", "energy_above_hull_meV_per_atom": 15, "magnetic_order": "none"}, "notes_on_the_results": {"notes": ["Aligned by the mean electrostatic potential, HSE06's valence-band top lies 0.80 eV below r²SCAN's, and its conduction-band bottom 0.34 eV above r²SCAN's, whose gap is 4.35 eV with the supercell's settings. Unless it is said below, a deep level stays put while those edges move, so its depth changes by that edge's shift.", "The formation energies and levels are from single points in our DFT code with r²SCAN, at the same k-point, on the structures that VASP relaxed: the perfect cell's and the defect's at charges of +4, +3, +2, +1, 0, −1 and −2. The elements' energies are our DFT code's too, as the chemical potentials are. The structures, the spins, the orbitals that decide which states count and the relaxation that follows a capture are VASP's. So are r²SCAN's own gap and band edges above, and the energy by which the perfect crystal traps a carrier, which therefore compares only roughly with the energies here.", "The level (+4/+2) takes more than one electron at once (negative U), and there the charge +3 lies 0.56 eV higher. The level (+2/−2) takes more than one electron at once (negative U), and there the charge +1 lies 0.12 eV higher, 0 lies 0.38 eV higher and −1 lies 0.37 eV higher.", "At a charge of +2, it has 3 O at 1.92 to 1.97 Å, and one O atom has moved 0.8 Å towards it. At a charge of +4, it has 4 O at 1.77 to 1.81 Å, and 3 O atoms have moved 0.8 to 0.9 Å towards it. At a charge of −2, it has 1 O at 1.89 Å, and one O atom has moved 1.9 Å off its site.", "At a charge of 0 it or the atoms near it can rearrange, but the best such structure that was found misses being stable by 0.38 eV where it comes nearest: it has 2 O at 1.97 to 2.13 Å.", "At a charge of −2 the defect can capture a hole from the valence-band top, which frees 3.78 eV. The atoms then move, and give 1.26 eV to phonons, so the emission peaks at 2.52 eV. Of that relaxation, 0.48 eV is the correction for the cell's size, mostly for the ions' polarisation beyond it. The motion and its forces are only those within the cell. By the forces that set off that motion, the phonons' mean energy is 43 meV, and so the Huang–Rhys factor is 29. That makes the band 0.55 eV wide at half its height in the cold, and 0.66 eV at 300 K. The two states' parabolas cross 1.3 eV up, which is the classical barrier to capture without light. Any error in HSE06's gap passes into these energies. This capture is at the level (−1/−2), 3.78 eV above the valence-band top and 1.71 eV below the conduction-band bottom. That isn't among the levels above, since the state at a charge of −1 misses being stable by 0.37 eV where it comes nearest. In that state, with one unpaired electron and 73% of the atoms' spin on one Ge and two O, it has 3 O at 1.89 to 1.92 Å, and 2 O atoms have moved 1.3 to 1.7 Å off their sites. The atoms' path between the two charges isn't known, so the phonons' energy, the Huang–Rhys factor and the barrier can't be trusted. The hole is taken from its band's edge, though by this method it first traps itself in this crystal, by 0.87 eV, which would lower the zero-phonon line by as much. In our tests in GaN, this method's emission peaks were 0.15 to 0.9 eV too low.", "At a charge of +4, +2 and −2 at least one starting structure didn't settle, or rearranged the whole cell, and is left out.", "O₂ is taken as no richer than at 1000 K and 1 bar, and all else is at 0 K. With the Fermi level less than 2.09 eV above the valence-band top its energy is below zero, so it would form until it had pushed the Fermi level back.", "The size correction reaches 3.0 eV, so the energy at a charge of +4 and +3 is less sure. Each charge's spin was chosen in PBEsol, at a k-point that splits degenerate levels, so a higher one may be the true one. Only its likeliest places were calculated, so a lower one may have been missed. Only the nearest neighbours are listed, so longer bonds may be left out. HSE06 often makes so wide a gap too narrow, by a few tenths of an eV or, in the widest, by over 2 eV, so levels may lie further from one edge or both than is given, and one just inside the true gap may be missed. The edges' error also passes into the formation energies of charged states, and of those with a shallow or localised carrier.", "The remaining notes are on the crystal's structure and ground state.", "The crystal lies 15 meV per atom above another structure of this formula, one from OQMD in space group C2/c."]}, "run_times": {"this_property": ["Our DFT code, r²SCAN single point, 9 runs: from 19 s (20 atoms, 24 k-points) to 88 s (81 atoms, 1 k-point, spin-polarised, charged cell) on 4 vCPUs (Intel Xeon), summing to 8.4 min.", "Our DFT code, HSE06 single point with band energies (20 atoms, 18 k-points, bands at 2 k-points): 2.7 min on 16 vCPUs (Intel Xeon).", "Our DFT code, r²SCAN single point with band energies (20 atoms, 64 k-points, bands at 4 k-points): 25 s on 4 vCPUs (Intel Xeon 6975P-C).", "Our DFT code, r²SCAN DFPT Γ-point phonons, permittivity and Born charges with their ground state (20 atoms, 24 k-points, further k-points of its own for the field's response): 7.3 min on 4 vCPUs (Intel Xeon Platinum 8259CL).", "pydefect, finite-size charge corrections, 33 runs: 2 to 4 s each on 4 vCPUs, summing to 88 s.", "Its runs, timed or not, include those on the perfect crystal, and any on an element, but not those behind its hull of competing phases."]}}